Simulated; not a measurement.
{"material": "amorphous SiO₂/largely crystalline HfO₂ with an oxide layer of 75% Tb and 25% Mg", "family": "dipole layers between amorphous silica and largely crystalline hafnia", "design": {"dopant": "Tb", "codopant": "Mg", "share": 25}, "added_cations_1e14_per_cm2": {"Mg": 1.81, "Tb": 5.44}, "method": "Learned potentials made this structure. NEP89 quenched the two films, and PET-MAD relaxed them, and then, with every mass set to 25 u, melted the middle of the stack at 5000 K, held it at 3200 K for 4.5 ps, cooled it to 1400 K in 9 ps and then to 100 K, and relaxed it. r²SCAN in our DFT code at 500 eV (PAW, Γ point, dipole correction) then relaxed it for up to 12 steps, towards 0.12 eV/Å. Atoms tagged 0 stayed where the potentials put them, and those tagged 2 moved as one body. The undoped stacks' and crystalline oxides' values were calculated beforehand in our DFT code, with the same PAW files. A threshold shift is the vacuum step of a blank, which is the same stack with a layer of HfO₂, less this stack's. The learned potential is poor for open 4f shells, so it melted Y in place of Tb, and only the DFT relaxation tells the two apart. There Tb is trivalent, with its 4f electrons held in the core, so their levels are left out of the gap.", "check_against_measurements": "This method missed its check: for six elements, differences between mean shifts were 0.32 V off, where 0.25 was allowed and predicting no change gives 0.44. That supports a large change's direction, and not its size. The other quantities are unchecked. No measured shift was compared for Tb.", "limits": "There is no silicon channel, gate metal or fixed charge, and the layer was put at the interface by hand. The potentials have no explicit long-range electrostatics. PET-MAD's energies favour large dipoles more than r²SCAN's do, so it probably exaggerates differences between layers. The slab's free faces can set its gap. The melt's height is fixed by an assumed volume for each oxide, which the added thickness mostly repeats.", "note": "This is one small glass. Its step scatters from glass to glass by 0.6 to 1.2 V, depending on the layer, so only the mean of many is a prediction. A state's shares are as our DFT code divides it among the atoms, and another division would give other shares.", "caution": "Some of these results are doubtful; see the notes after them.", "zero_of_the_shifts": "The blank only adds HfO₂ to HfO₂, which should shift nothing, yet its vacuum step lies 0.26 ± 0.05 V from that of the stack with no layer, for an unknown cause. So the zero of these shifts is unsure by about that much, and those from the blank were mostly more negative than the measured ones.", "threshold_shift_of_all_cells_V": {"mean": -0.389, "standard_error": 0.071, "cells": 128, "mean_from_the_stack_with_no_layer": -0.124}, "r2SCAN": {"vacuum_step_hafnia_less_silica_eV": 0.07, "slab_gap_eV": 4.145, "highest_filled_state_shares": {"O": 0.95, "Si": 0.0, "Hf": 0.05, "Tb": 0.0, "Mg": 0.0}, "lowest_empty_state_shares": {"O": 0.69, "Si": 0.21, "Hf": 0.03, "Tb": 0.07, "Mg": 0.01}, "threshold_shift_V": -1.421, "largest_force_left_eV_per_angstrom": 0.239, "dopants": {"Mg": {"effective_coordination_number": 4.42, "oxygen_bond_angstrom": 1.985, "share_of_its_oxygens_on_Si": 0.12, "share_of_its_oxygens_on_Hf": 0.88}, "Tb": {"effective_coordination_number": 4.77, "oxygen_bond_angstrom": 2.243, "share_of_its_oxygens_on_Si": 0.36, "share_of_its_oxygens_on_Hf": 0.59}}, "Si_O_Si_bridges": 44, "oxygens_on_one_Si": 8, "O_O_bonds": 0}, "structure_from_the_learned_potentials": {"cell_angstrom": [10.5, 10.5, 29.0], "elements": "O O O O Si O O Si O Si O Si O O O O O Si Si O O Si Si Si O Si O O O Si O O O Si Si O O O Si O Si O O Si O Si O O Si O O O O O Si O O O O O O Si O Si Si O O O Si O O Si O O Hf O O O O O Hf O Hf Hf O O O Hf Hf O Hf Hf O O Hf Hf O O O O O O O O O Hf O O Hf Hf O O O O O O O Hf O O O Hf Hf Hf O Hf Hf O O O Hf O O O Hf O O O Hf O Hf O Hf O O Tb O O O O O Tb O Tb O O O O Mg Tb Tb Tb Mg", "tags": "1110101011001110101010100111111101010000011100000000000110011100111100011122121222121121222221111111221212212122121121211121112222122112211121221111111111111111111", "positions_angstrom": [[5.295, 3.625, 10.172], [7.735, 8.248, 9.87], [9.858, 2.769, 12.111], [5.884, 2.443, 5.625], [0.976, 0.066, 10.854], [0.564, 1.267, 5.54], [6.103, 2.943, 14.304], [8.22, 1.629, 8.425], [8.588, 5.902, 9.464], [4.482, 5.046, 10.377], [4.979, 0.571, 7.391], [3.121, 4.092, 7.808], [5.861, 8.554, 11.993], [0.75, 9.492, 9.679], [0.631, 7.896, 12.378], [8.508, 2.124, 5.386], [8.489, 8.628, 12.395], [9.2, 8.319, 6.003], [1.515, 8.181, 9.155], [8.0, 7.351, 5.397], [5.508, 0.936, 9.924], [5.835, 0.018, 8.644], [7.292, 8.095, 11.449], [1.862, 1.843, 8.903], [3.276, 1.653, 5.757], [4.472, 7.732, 9.168], [8.474, 1.914, 9.966], [3.274, 4.894, 9.238], [9.683, 5.852, 11.777], [0.644, 6.494, 11.482], [7.769, 4.034, 11.247], [0.804, 6.918, 9.893], [7.012, 6.582, 7.674], [8.326, 5.498, 11.018], [3.934, 6.487, 6.295], [3.046, 8.224, 9.757], [9.583, 1.3, 7.622], [5.411, 6.386, 5.601], [4.66, 1.943, 6.575], [0.157, 7.94, 5.353], [6.974, 6.236, 6.072], [10.281, 10.404, 11.915], [3.139, 2.155, 9.951], [8.427, 2.553, 11.473], [1.915, 0.639, 7.811], [9.534, 1.0, 6.019], [1.792, 3.168, 7.94], [2.84, 7.321, 5.436], [8.152, 7.243, 8.634], [7.395, 0.229, 8.237], [2.162, 9.77, 5.55], [4.149, 7.168, 7.737], [7.429, 4.682, 5.754], [3.195, 5.057, 6.52], [1.643, 8.293, 5.933], [4.736, 1.838, 12.143], [5.156, 6.502, 9.972], [9.048, 9.944, 5.751], [7.467, 2.858, 7.667], [7.202, 6.459, 11.76], [7.37, 1.67, 12.337], [6.034, 1.755, 13.275], [4.41, 3.12, 7.664], [1.981, 0.748, 6.166], [4.689, 2.176, 10.538], [0.78, 1.549, 10.072], [5.426, 9.016, 8.994], [2.398, 0.043, 11.542], [7.337, 3.072, 6.059], [9.196, 7.953, 7.606], [1.437, 8.235, 7.53], [10.006, 9.048, 12.752], [5.932, 8.521, 17.955], [0.504, 8.632, 20.008], [2.205, 0.593, 23.219], [0.453, 6.992, 23.643], [2.125, 3.45, 17.95], [2.208, 9.84, 21.634], [7.456, 8.718, 20.082], [5.706, 9.847, 21.631], [9.204, 0.595, 23.217], [5.706, 7.32, 21.832], [9.122, 9.84, 19.611], [5.705, 0.597, 23.215], [4.068, 0.712, 19.751], [0.166, 5.806, 19.284], [5.705, 2.07, 21.825], [9.083, 4.461, 19.362], [7.456, 8.434, 22.115], [7.456, 4.552, 23.588], [5.705, 5.847, 23.22], [0.457, 3.18, 22.117], [3.956, 4.551, 23.592], [0.446, 3.363, 19.966], [3.97, 7.596, 18.161], [9.11, 9.007, 15.996], [5.223, 6.03, 18.396], [7.944, 0.104, 16.305], [3.648, 7.831, 13.501], [2.038, 2.614, 13.773], [0.455, 4.55, 23.588], [9.206, 7.315, 21.822], [0.302, 0.589, 19.358], [7.458, 6.994, 23.642], [5.8, 5.649, 15.457], [7.456, 3.184, 22.114], [2.205, 7.313, 21.829], [7.447, 7.984, 15.717], [3.954, 8.432, 22.119], [6.654, 6.553, 17.044], [7.456, 9.802, 23.59], [0.454, 9.799, 23.586], [7.6, 0.634, 19.302], [2.205, 2.063, 21.827], [3.993, 8.673, 19.909], [2.44, 6.287, 18.399], [3.953, 6.993, 23.647], [5.829, 9.963, 19.464], [9.206, 2.066, 21.827], [7.428, 3.527, 19.984], [3.874, 3.578, 19.86], [2.027, 4.657, 19.512], [3.955, 3.183, 22.117], [2.243, 1.528, 15.304], [0.459, 1.506, 16.189], [2.271, 10.142, 19.493], [2.205, 5.843, 23.22], [5.705, 4.598, 21.633], [3.955, 1.743, 23.643], [3.957, 9.801, 23.592], [0.608, 2.1, 18.05], [7.454, 1.744, 23.64], [9.203, 9.843, 21.632], [9.295, 3.042, 17.931], [4.015, 2.17, 18.205], [9.206, 4.592, 21.631], [0.455, 1.741, 23.646], [2.181, 8.8, 17.981], [0.614, 7.482, 18.256], [0.361, 7.608, 16.255], [9.205, 5.846, 23.214], [5.716, 3.321, 17.71], [0.456, 8.429, 22.114], [2.208, 4.592, 21.636], [8.06, 5.635, 18.045], [4.076, 9.828, 12.665], [10.199, 9.321, 14.32], [4.294, 5.128, 11.958], [5.479, 0.633, 17.659], [4.111, 8.071, 16.225], [5.681, 0.307, 13.975], [7.419, 1.928, 17.588], [9.378, 8.705, 17.98], [2.218, 8.285, 15.084], [3.806, 2.418, 16.135], [1.648, 5.367, 11.927], [2.849, 10.262, 14.618], [2.39, 0.921, 17.886], [5.711, 4.442, 19.516], [5.82, 9.744, 15.985], [5.265, 6.458, 13.284], [1.388, 3.242, 11.951], [5.22, 3.758, 15.766]]}, "structure_after_r2SCAN": {"cell_angstrom": [10.5, 10.5, 29.0], "elements": "O O O O Si O O Si O Si O Si O O O O O Si Si O O Si Si Si O Si O O O Si O O O Si Si O O O Si O Si O O Si O Si O O Si O O O O O Si O O O O O O Si O Si Si O O O Si O O Si O O Hf O O O O O Hf O Hf Hf O O O Hf Hf O Hf Hf O O Hf Hf O O O O O O O O O Hf O O Hf Hf O O O O O O O Hf O O O Hf Hf Hf O Hf Hf O O O Hf O O O Hf O O O Hf O Hf O Hf O O Tb O O O O O Tb O Tb O O O O Mg Tb Tb Tb Mg", "tags": "1110101011001110101010100111111101010000011100000000000110011100111100011122121222121121222221111111221212212122121121211121112222122112211121221111111111111111111", "positions_angstrom": [[5.304, 3.672, 10.05], [7.736, 8.263, 9.851], [9.913, 2.889, 11.997], [5.884, 2.443, 5.625], [0.732, 0.18, 10.752], [0.564, 1.267, 5.54], [6.148, 2.555, 14.558], [8.22, 1.629, 8.425], [8.581, 5.903, 9.46], [4.434, 5.038, 10.332], [4.979, 0.571, 7.391], [3.121, 4.092, 7.808], [5.684, 8.553, 11.761], [0.633, 9.573, 9.58], [0.431, 8.118, 12.361], [8.508, 2.124, 5.386], [8.265, 8.705, 12.435], [9.2, 8.319, 6.003], [1.467, 8.273, 9.153], [8.0, 7.351, 5.397], [5.463, 0.929, 9.929], [5.835, 0.018, 8.644], [7.168, 8.122, 11.392], [1.862, 1.843, 8.903], [3.276, 1.653, 5.757], [4.427, 7.773, 9.163], [8.43, 1.953, 9.959], [3.201, 4.893, 9.234], [9.618, 5.968, 11.773], [0.556, 6.68, 11.542], [7.743, 4.075, 11.268], [0.789, 7.022, 9.938], [7.012, 6.582, 7.674], [8.28, 5.543, 11.023], [3.934, 6.487, 6.295], [3.02, 8.364, 9.725], [9.583, 1.3, 7.622], [5.411, 6.386, 5.601], [4.66, 1.943, 6.575], [0.157, 7.94, 5.353], [6.974, 6.236, 6.072], [9.922, 10.515, 11.664], [3.132, 2.152, 9.962], [8.458, 2.614, 11.461], [1.915, 0.639, 7.811], [9.534, 1.0, 6.019], [1.792, 3.168, 7.94], [2.84, 7.321, 5.436], [8.152, 7.243, 8.634], [7.395, 0.229, 8.237], [2.162, 9.77, 5.55], [4.149, 7.168, 7.737], [7.429, 4.682, 5.754], [3.195, 5.057, 6.52], [1.643, 8.293, 5.933], [4.823, 2.04, 12.116], [5.05, 6.526, 9.996], [9.048, 9.944, 5.751], [7.467, 2.858, 7.667], [7.117, 6.492, 11.703], [7.449, 1.729, 12.374], [6.067, 1.664, 13.226], [4.41, 3.12, 7.664], [1.981, 0.748, 6.166], [4.71, 2.238, 10.51], [0.683, 1.652, 9.965], [5.433, 9.008, 8.945], [2.087, 0.109, 11.534], [7.337, 3.072, 6.059], [9.196, 7.953, 7.606], [1.437, 8.235, 7.53], [9.769, 9.258, 12.658], [5.457, 8.592, 17.572], [0.09, 8.759, 19.509], [1.74, 0.756, 22.749], [-0.012, 7.155, 23.174], [1.691, 3.547, 17.512], [1.744, 10.003, 21.165], [7.008, 8.869, 19.611], [5.241, 10.01, 21.162], [8.739, 0.758, 22.747], [5.241, 7.483, 21.362], [8.655, 9.984, 19.123], [5.24, 0.76, 22.746], [3.57, 0.827, 19.292], [-0.309, 5.883, 18.787], [5.24, 2.233, 21.356], [8.613, 4.527, 18.89], [6.991, 8.597, 21.645], [6.991, 4.715, 23.119], [5.24, 6.01, 22.75], [-0.008, 3.343, 21.647], [3.492, 4.714, 23.122], [-0.032, 3.461, 19.49], [3.529, 7.633, 17.804], [8.603, 8.942, 15.562], [4.763, 6.08, 18.033], [7.482, 0.022, 15.838], [3.367, 7.914, 13.167], [2.08, 2.515, 13.368], [-0.01, 4.713, 23.119], [8.741, 7.478, 21.353], [-0.148, 0.689, 18.806], [6.994, 7.157, 23.172], [5.43, 5.551, 15.067], [6.991, 3.347, 21.645], [1.74, 7.476, 21.359], [6.907, 7.933, 15.246], [3.489, 8.595, 21.649], [6.154, 6.585, 16.648], [6.991, 9.965, 23.12], [-0.011, 9.962, 23.116], [7.162, 0.742, 18.704], [1.74, 2.226, 21.358], [3.492, 8.806, 19.46], [1.978, 6.392, 18.034], [3.488, 7.156, 23.177], [5.396, 10.111, 18.995], [8.742, 2.229, 21.358], [6.979, 3.664, 19.561], [3.404, 3.689, 19.434], [1.548, 4.741, 19.074], [3.49, 3.346, 21.647], [1.936, 1.507, 14.986], [0.086, 1.772, 15.646], [1.8, 10.228, 18.976], [1.74, 6.006, 22.751], [5.24, 4.761, 21.164], [3.49, 1.906, 23.173], [3.492, 9.964, 23.122], [0.145, 2.239, 17.538], [6.989, 1.907, 23.171], [8.738, 10.006, 21.162], [8.807, 3.112, 17.45], [3.566, 2.286, 17.803], [8.741, 4.756, 21.161], [-0.01, 1.904, 23.177], [1.766, 8.87, 17.396], [0.162, 7.552, 17.799], [-0.108, 7.552, 15.807], [8.74, 6.009, 22.745], [5.274, 3.384, 17.344], [-0.009, 8.592, 21.644], [1.743, 4.755, 21.166], [7.606, 5.74, 17.589], [3.879, 9.85, 12.409], [9.995, 9.63, 14.191], [4.129, 5.01, 11.887], [4.992, 0.701, 17.194], [3.784, 7.827, 15.823], [5.612, 0.158, 13.588], [6.967, 1.991, 16.836], [8.93, 8.78, 17.515], [1.859, 8.296, 14.788], [3.384, 2.56, 15.741], [1.585, 5.657, 12.143], [2.853, 10.242, 14.519], [1.949, 1.006, 17.347], [5.258, 4.503, 19.107], [5.252, 9.718, 15.595], [5.018, 6.566, 13.124], [1.43, 3.507, 11.752], [4.849, 3.742, 15.408]]}, "notes_on_the_results": {"known_limit": "Where our DFT code holds a lanthanide's 4f shell in the core, it uses pslibrary's PAW files with an added f projector. That projector was set by agreement with VASP, so a repeat in VASP isn't wholly independent. "}, "run_times": ["melt and quench of 2 cells with the learned potential PET-MAD, 64 runs (163 atoms): 2,876 to 5,284 s each on 4 vCPUs (AMD EPYC, Intel Xeon).", "r²SCAN relaxation in our DFT code, 128 runs (163 atoms): 132 to 1,214 s each on 16 vCPUs (AMD EPYC, Intel Xeon).", "HSE06 single point in our DFT code, 4 runs (163 atoms): 536 to 1,090 s each on 16 vCPUs (AMD EPYC, Intel Xeon)."]}